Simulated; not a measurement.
{"formula": "Li2CdSiS4", "space_group": "I-4", "property": "spin–orbit splittings at the band edges", "method": {"name": "r²SCAN with spin–orbit coupling", "program": "dft", "known_error": "In our tests on 11 semiconductors with no atom heavier than tellurium, r²SCAN's split-off energies were typically 5% under the measured ones (in Carrier and Wei, arXiv:cond-mat/0403409), while its gaps are usually too narrow, and its spin splittings have had only one test against measurement (Sakano et al., arXiv:1205.3005)."}, "notes": ["The bands, and so the gap, were made self-consistent with spin–orbit coupling, with no atom moved.", "Coordinates of k are in the reciprocal axes of the conventional cell.", "The remaining notes are on the crystal's structure and ground state.", "The gap in r²SCAN is typically 20 to 30% too narrow, by our tests."], "caution": "The crystal's structure or ground state is in some doubt; see the notes after the results.", "values": {"r²SCAN_gap_without_the_coupling_eV": 3.74, "r²SCAN_gap_with_the_coupling_eV": 3.74, "valence_top_at": "zone-boundary point k = (0.5, 0.5, 0)", "conduction_bottom_at": "Γ", "valence_spin_splitting_meV": 0, "valence_spin_splitting_coefficient_α_eV_Å": 0.14, "conduction_spin_splitting_meV": 0, "conduction_spin_splitting_coefficient_α_eV_Å": "under 0.05"}, "measured": ["Measured on Li2CdSiS4 (Pmn21): band gap 3.76 eV.", "Measured on Li2CdSiS4 (orthorhombic, Pmn21): band gap 3.76 eV."], "structure": {"cell": {"a": 5.622, "c": 10.554}, "sites": [["Li", "2a", 0, 0, 0], ["Li", "2c", 0, 0.5, 0.25], ["Cd", "2b", 0, 0, 0.5], ["Si", "2d", 0, 0.5, 0.75], ["S", "8g", 0.2122, 0.2675, 0.863]], "relaxed_in": "r²SCAN", "starting_structure": "a calculated one, made by putting other elements into a structure from the Materials Project or the Crystallography Open Database and relaxing it with the learned potential PET-OMat"}, "ground_state": {"method": "r²SCAN", "program": "dft", "energy_above_hull_meV_per_atom": 11, "magnetic_order": "none"}, "notes_on_the_results": {"notes": ["Without the coupling, neither edge is a threefold level that lies clear of the other bands, so no split-off energy is given.", "Spins at the valence edge: the band's two branches lie within 1 meV of each other. Near the zone-boundary point k = (0.5, 0.5, 0) they part by 2αk, with a linear coefficient α of 0.14 eV Å roughly along [2 3 0] and next to nothing across it. The spins keep mostly to one axis, along [2 −1 0]. Their component along it makes up 99% of their squared length, with each direction of k weighted by its splitting squared. The points that are equivalent to it, or nearly, have other axes, and over them all the share is 50%. Rashba's pattern makes up 47% of the spins' squared length, with the same weights.", "Spins at the conduction edge: the band's two branches lie within 1 meV of each other. Near Γ they have no splitting that is linear in k, or one with a coefficient under 0.05 eV Å. The fit gives about 0.005, which is too small to be resolved here.", "The remaining notes are on the crystal's structure and ground state.", "The crystal lies 11 meV per atom above another structure of this formula, one from Alexandria in space group Pmn2_1."]}, "run_times": {"this_property": ["r²SCAN+SOC single point with band energies (8 atoms, 4×4×4 k-mesh, with a search for the band edges over many further k-points): 12 s on 16 vCPUs (Intel Xeon)."]}}